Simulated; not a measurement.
{"formula": "C15H13NO5S", "space_group": "P-1", "property": "refractive index and optical absorption", "method": {"name": "r²SCAN+rVV10 by independent particles, moved to HSE06's gap, without excitons, local fields, phonons or spin–orbit coupling", "program": "dft", "known_error": "In our tests on three crystals of molecules or rare-gas atoms the refractive index was 6 to 9% too high, partly because their relaxed cells are denser than the measured ones."}, "notes": ["Local fields, which are strong in a molecule or a molecular ion, would lower the index most along its bonds, and can halve the birefringence, though they hardly changed a carbonate's.", "The onsets rest on HSE06's gap, which is too narrow in such crystals, and leave out excitons, which lower a real edge and so take back much of that error, or reverse it. In our two tests, that gap lay 0.3 and 0.4 eV above the measured edge of absorption.", "Coordinates of k are in the reciprocal axes of the conventional cell."], "caution": "The crystal's structure or ground state is in some doubt; see the notes after the results.", "structure": {"cell": {"a": 6.631, "b": 6.965, "c": 15.347, "alpha": 86.95, "beta": 80.66, "gamma": 74.37}, "sites": [["C", "2i", 0.0152, 0.0114, 0.1833], ["C", "2i", 0.0344, 0.1755, 0.1287], ["C", "2i", 0.0967, 0.7689, 0.9371], ["C", "2i", 0.1276, 0.0957, 0.8272], ["C", "2i", 0.182, 0.2942, 0.1365], ["C", "2i", 0.2416, 0.8713, 0.9471], ["C", "2i", 0.2451, 0.336, 0.4508], ["C", "2i", 0.2558, 0.0376, 0.8931], ["C", "2i", 0.3077, 0.2551, 0.2127], ["C", "2i", 0.3133, 0.7427, 0.5749], ["C", "2i", 0.3527, 0.2655, 0.5211], ["C", "2i", 0.3577, 0.3686, 0.3692], ["C", "2i", 0.4095, 0.3088, 0.8601], ["C", "2i", 0.4223, 0.6694, 0.6444], ["C", "2i", 0.4279, 0.7712, 0.4932], ["H", "2i", 0.1122, 0.9634, 0.235], ["H", "2i", 0.0827, 0.6434, 0.9802], ["H", "2i", 0.0744, 0.3677, 0.4589], ["H", "2i", 0.139, 0.2217, 0.784], ["H", "2i", 0.1426, 0.7757, 0.5839], ["H", "2i", 0.2981, 0.1251, 0.2538], ["H", "2i", 0.2536, 0.4157, 0.8683], ["H", "2i", 0.2681, 0.2445, 0.5858], ["H", "2i", 0.3441, 0.8297, 0.9971], ["H", "2i", 0.3341, 0.6417, 0.7076], ["H", "2i", 0.4727, 0.2501, 0.1873], ["H", "2i", 0.4658, 0.2763, 0.7901], ["H", "2i", 0.521, 0.3685, 0.8877], ["O", "2i", 0.0185, 0.5096, 0.6832], ["O", "2i", 0.1245, 0.8469, 0.4281], ["O", "2i", 0.2036, 0.4318, 0.0857], ["O", "2i", 0.3999, 0.1297, 0.9086], ["O", "2i", 0.4154, 0.8799, 0.3493], ["N", "2i", 0.3143, 0.8379, 0.4188], ["S", "2i", 0.2089, 0.4755, 0.2825]], "relaxed_in": "r²SCAN+rVV10", "starting_structure": "a measured one from the Crystallography Open Database"}, "values": {"refractive_index_at_long_wavelengths": 1.88, "electronic_permittivity": 3.52, "refractive_index_at_589_nm": 2.0, "refractive_index_at_589_nm_by_polarisation": {"at 44° from b": 1.68, "at 48° from b": 2.05, "at 36° from a": 2.23}, "birefringence_at_long_wavelengths": 0.395, "birefringence_at_589_nm": 0.547, "abbe_number": null, "onset_of_direct_absorption_at_1_per_μm_eV": 2.49, "onset_above_band_gap_eV": 0.14, "onset_of_direct_absorption_at_10_per_μm_eV": 2.92, "direct_absorption_at_589_nm_per_μm": 0, "efficiency_of_an_ideal_solar_cell_0.5_μm_thick_by_direct_absorption_percent": 10.7}, "ground_state": {"method": "r²SCAN+rVV10", "program": "dft", "energy_above_hull_meV_per_atom": 349, "magnetic_order": "none"}, "notes_on_the_results": {"notes": ["Every transition is moved up by 0.74 eV, which makes the least direct gap 2.47 eV, as in HSE06. The band gap in HSE06 is 2.35 eV, and without phonons nothing is absorbed between the two.", "The transition across r²SCAN+rVV10's least direct gap, at a point near k = (0.1, 0.3, 0.42), is forbidden or nearly so: its Kane energy 2|p|²/m is under 0.01 eV. The first transition at that point whose mean Kane energy is 1 eV or more lies 1.36 eV higher.", "Some polarisation reaches 1 per μm at 2.47 eV, and at 3.12 eV all of them do, a spread of 0.65 eV. The first polarisation lies at 19° from a and the last at 57° from c, 77° apart.", "Up to 9 eV, the mean ε₂, smoothed by 0.1 eV, has 6 peaks, of which the lowest in energy and the most prominent are 2.0 at 3.0 eV, 3.6 at 4.0 eV, 2.1 at 5.3 eV and 3.5 at 6.3 eV.", "The mean index rises by 0.1785 from 656 to 486 nm, for an Abbe number of 5.6, which doesn't count, since the crystal absorbs at or near those wavelengths.", "Sunlight (AM1.5G) offers 8.1 mA/cm² above the band gap of 2.35 eV, of which a film 500 nm thick on a mirror, with no reflection at its front, absorbs 5.7 by direct transitions. With only the radiative loss of a perfect absorber with that gap, a film's efficiency would be 10.7%.", "The remaining notes are on the crystal's structure and ground state.", "Its volume ends 7% smaller and its cell's b ends 6% shorter than in the measured structure from which it began. The calculation leaves out thermal and zero-point expansion.", "In our tests on crystals of molecules, so narrow a gap in r²SCAN+rVV10 was typically 25 to 40% narrower than HSE06's, which may itself be too narrow."]}, "run_times": {"this_property": ["HSE06 single point with band energies (70 atoms, 18 k-points, bands at 8 k-points): 59 s on 32 vCPUs (Intel Xeon).", "r²SCAN+rVV10 single point with independent-particle optics (70 atoms, 32 k-points, 16-point k-mesh for the optics, 280 bands, k·p interpolation between the k-points): 82 s on 16 vCPUs (Intel Xeon).", "r²SCAN+rVV10 single point with independent-particle optics (70 atoms, 32 k-points, 1 k-point for the optics, 90 empty bands): 36 s on 16 vCPUs (AMD EPYC).", "Together these used 63 vCPU-minutes."]}}